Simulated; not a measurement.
{"formula": "KCuMnCl6", "space_group": "C2", "property": "electric field gradients and quadrupole couplings", "method": {"name": "r²SCAN+U+rVV10 (U = 3 eV on Cu and 1.7 eV on Mn)", "program": "dft", "known_error": "In our tests on 74 crystals, none a known magnet or with a U, 83 quadrupole couplings lay typically 10% from the measured ones, but small ones can be far off, and in four salts with nearly degenerate d orbitals Fe's Mössbauer splittings were mostly 1.6 to 3 times too large."}, "notes": ["The gradients are for atoms at rest. Vzz is the tensor's principal value of largest size. A coupling is the size of eQVzz/h, for the isotope's tabulated quadrupole moment Q (Stone, IAEA, INDC(NDS)-0833, 2021). A site's number counts its element's sites in the structure's order.", "The gradients are those of the magnetic state, whose order, uneven filling of the orbitals or slight distortion can give a site a gradient or an asymmetry that the structure's symmetry forbids. Where it makes a site's atoms differ, the largest is given. An NQR line leaves out the hyperfine field of that order, which would split it.", "The remaining notes are on the crystal's structure and ground state.", "In our tests on five chlorides and bromides, the gap in r²SCAN with a U was up to 1.5 eV too narrow.", "r²SCAN+U+rVV10 can choose the wrong magnetic order, or give one to a crystal that really has none.", "Where Cu is beyond divalent, the gap and the moments can be false: r²SCAN with a U gave both to LaCuO₃, whose films are paramagnetic metals (Wang et al., arXiv:2504.07369, 2025)."], "caution": "Some of these results are doubtful; see the notes after them.", "values": {"sites": {"K": {"Vzz_1e21_V_per_m2": -1.35, "asymmetry": 0.15, "isotope": "39K", "quadrupole_coupling_size_MHz": 1.97, "highest_NQR_line_MHz": 0.987}, "Cu": {"Vzz_1e21_V_per_m2": -15.3, "asymmetry": 0.02, "Vzz_axis": "at 84° to its shortest bond (to Cl)", "isotope": "63Cu", "quadrupole_coupling_size_MHz": 81.6, "highest_NQR_line_MHz": 40.8}, "Mn": {"Vzz_1e21_V_per_m2": -1.88, "asymmetry": 0.24, "isotope": "55Mn", "quadrupole_coupling_size_MHz": 15.0, "highest_NQR_line_MHz": 4.45}, "Cl1": {"Vzz_1e21_V_per_m2": -12.5, "asymmetry": 0.73, "isotope": "35Cl", "quadrupole_coupling_size_MHz": 24.7, "highest_NQR_line_MHz": 13.4}, "Cl2": {"Vzz_1e21_V_per_m2": 15.6, "asymmetry": 0.28, "isotope": "35Cl", "quadrupole_coupling_size_MHz": 30.8, "highest_NQR_line_MHz": 15.6}, "Cl3": {"Vzz_1e21_V_per_m2": 11.9, "asymmetry": 0.83, "isotope": "35Cl", "quadrupole_coupling_size_MHz": 23.6, "highest_NQR_line_MHz": 13.1}}}, "structure": {"cell": {"a": 6.749, "b": 10.254, "c": 6.75, "beta": 96.17}, "sites": [["K", "2a", 0, 0, 0], ["Cu", "2b", 0, 0.6864, 0.5], ["Mn", "2b", 0, 0.345, 0.5], ["Cl", "4c", 0.1168, 0.5162, 0.7093], ["Cl", "4c", 0.1626, 0.1988, 0.7124], ["Cl", "4c", 0.1804, 0.8332, 0.6933]], "relaxed_in": "r²SCAN+U+rVV10 (U = 3 eV on Cu and 1.7 eV on Mn)", "starting_structure": "a calculated one from the Alexandria database"}, "ground_state": {"method": "r²SCAN+U+rVV10", "program": "dft", "energy_above_hull_meV_per_atom": 45, "magnetic_order": "ferromagnetic", "kind_of_order_is_decided_in_this_method": false}, "notes_on_the_results": {"notes": ["By Löwdin's projections, Cu's d orbitals hold 9.40 electrons, and dxy + dx²−y² − (dxz + dyz)/2 − dz² is −0.55, with z along the axis of Vzz. These counts move charge from anions to cations, so they compare only between sites with like neighbours, and to about 0.03 electron. A positive imbalance makes Vzz more positive, but uneven p orbitals, which aren't counted, often outweigh it.", "Where the asymmetry is near 1, Vzz's sign and axis say little.", "The remaining notes are on the crystal's structure and ground state.", "The magnetic order is undecided, since the lowest states are too close to rank with confidence.", "The electrons with a U may settle in several states, and this is the lowest that a search found in this cell."]}, "run_times": {"this_property": ["r²SCAN+U+rVV10 single point with electric field gradients (9 atoms, 192 k-points, spin-polarised): 48 s on 16 vCPUs (Intel Xeon).", "r²SCAN+U+rVV10 single point (9 atoms, 192 k-points, spin-polarised): 94 s on 16 vCPUs (Intel Xeon).", "Together these used 38 vCPU-minutes."]}}